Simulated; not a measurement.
{"formula": "Ca2Sb", "space_group": "I4/mmm", "property": "point defect", "of": {"defect": "Sb vacancy"}, "method": {"name": "HSE06 supercell at one k-point, with the atoms held where r²SCAN+rVV10 left them after a search in PBEsol, and corrected for its size", "program": "VASP 6.6.1, with our DFT code for the band gap and the permittivities, and pydefect 0.10.1 for the correction", "known_error": "This sort of defect wasn't checked systematically, but donors' levels deeper than 0.1 eV were 0.3 eV from measured ones on average, and anion vacancies' 0.5 eV; those tests had no host whose gap r²SCAN closes."}, "caution": "Some of these results are doubtful; see the notes after them.", "values": {"host_band_gap_eV": 0.43, "stable_charges": [1, 0], "further_charges_may_be_stable": true, "transition_levels": [{"charges": "+1/0", "above_valence_band_eV": null, "below_conduction_band_eV": null}]}, "structure": {"cell": {"a": 4.74, "c": 16.645}, "sites": [["Ca", "4c", 0, 0.5, 0], ["Ca", "4e", 0, 0, 0.1752], ["Sb", "4e", 0, 0, 0.3644]], "relaxed_in": "r²SCAN+rVV10", "starting_structure": "a calculated one from the Materials Project"}, "ground_state": {"method": "r²SCAN+rVV10", "program": "our DFT code", "energy_above_hull_meV_per_atom": 0, "magnetic_order": "none"}, "notes_on_the_results": {"notes": ["Charges from +3 to −1 were calculated, in a supercell of 48 atoms whose images lie 9.5 Å apart. There, at one mean-value k-point, away from Γ, VASP relaxed ten defect structures with PBEsol, and then, with r²SCAN+rVV10, the best at each charge that the defect held. A relaxation stops, often at its first step in the second functional, once it is predicted to gain under 4 meV more in the first or 8 meV in the second, and that gain is counted. One that runs out of steps may have up to 50 meV left. The size correction (after Kumagai and Oba) uses a static permittivity of 17 to 20 by axis, from our DFT code's perturbation theory with r²SCAN. That functional gives this crystal a direct gap of only 0.19 eV, so the permittivity is a rough one, from a coarse k-mesh that avoids the points of high symmetry.", "VASP then ran HSE06 on two of the defect's structures and on the perfect cell, with the atoms held. Those are the states that were stable in r²SCAN or might become so, and the hybrid hasn't tested any other charge. The valence-band top is the perfect cell's highest level, moved by r²SCAN's step from its k-point to the true top, and the gap of 0.4 eV is HSE06's by our DFT code. Spin–orbit coupling is left out, and may narrow that gap by up to a few tenths of an eV.", "As the Fermi level rises through the gap, the defect's charge goes from +1 to 0. (+1/0) isn't settled: at a charge of 0, not every starting structure settled in the search for a distortion that traps its electron. It isn't known whether the defect can turn negative.", "Counting from the valence-band top, the study from r²SCAN+rVV10's energies, in the same gap, has (+1/0) not settled.", "At a charge of +1, its 9 nearest Ca (at first 3.15 to 3.42 Å away) move about 0.05 Å outwards.", "These further numbers aren't settled. By HSE06's own states, at +1 and 0, (+1/0) lies 0.16 eV inside the conduction band.", "The remaining notes are on the crystal's structure and ground state.", "In r²SCAN+rVV10, a gap as narrow as this crystal's is often half the real one, or less."]}, "run_times": {"this_property": ["Our DFT code, r²SCAN single point, 2 runs (6 atoms): 4 s (75 k-points) and 7 s (243 k-points) on 4 vCPUs (AMD EPYC).", "Our DFT code, r²SCAN single point with band energies, 2 runs (6 atoms, 147 k-points): 8 s (bands at 10 k-points) and 9 s (bands at 67 k-points) on 4 vCPUs (AMD EPYC).", "Our DFT code, HSE06 single point with band energies, 2 runs (6 atoms, 72 k-points): 44 s (bands at 2 k-points) and 61 s (bands at 3 k-points) on 16 vCPUs (Intel Xeon).", "Our DFT code, r²SCAN single point with band energies (6 atoms, 147 k-points, bands at 4 k-points): 11 s on 4 vCPUs (Intel Xeon).", "Our DFT code, r²SCAN DFPT permittivity and Born charges with their ground state (6 atoms, 75 k-points): 7.8 min on 4 vCPUs (Intel Xeon).", "Our DFT code, r²SCAN DFPT Γ-point phonons with their ground state (6 atoms, 75 k-points): 21 min on 4 vCPUs (Intel Xeon).", "pydefect, finite-size charge corrections, 11 runs: 2 to 3 s each on 4 vCPUs, summing to 26 s.", "Its runs, timed or not, include those on the perfect crystal, and the semilocal search for the defect's structures."]}}